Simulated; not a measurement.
{"material": "amorphous Ta₅₈Nb₂₈Hf₁₄ oxide", "family": "optical oxide films and glasses", "design": {"base": "Ta", "second": "Hf", "second_percent": 14, "third": "Nb", "third_percent": 28, "fourth": null, "fourth_percent": 0}, "nominal_atomic_percent": {"Hf": 4.08, "Nb": 8.16, "O": 70.85, "Ta": 16.91}, "method": "One cell of this glass, which learned potentials quenched from the melt and DFT then relaxed. One cell's values scatter about the glass's. Springs kept the hot anions from pairing. So fast a quench leaves more disorder than a real glass has, and the composition may really crystallise or unmix. VASP then calculated the cells in r²SCAN+rVV10 at one k-point, without spin. A learned potential proposes how the ions follow a strain or a field, and directions in which it slides are pinned. That can leave one cell's modulus a fifth too high. The moduli are Voigt's averages, an upper bound. Neighbours are counted within 1.32 times the cation's usual distance to its three nearest anions, and their means are over the cations. The mean bond length averages each kind of bond's median. The formation energy is from the elements' crystals and molecules, with no correction. The electrons' responses are plain r²SCAN's. The spectrum is of independent electrons on a finer mesh, with the empty bands raised by HSE06's shift. Tauc's line is fitted where α is 30,000 to 200,000 per cm, and no gap is given where it ends well below the cells' lowest transitions. The index is at 633 nm, from ε∞ in a finite field, with that spectrum's dispersion.", "check_against_measurements": {"summary": "Against measurements on dense films and bulk glasses of oxides and oxynitrides, this method's mean error, and its root-mean-square error in a change, were: density 1% low and 5% (45 cases); Young's modulus 18% low and 21% (29 cases); index 1% high and 3% (34 cases); dielectric constant κ 3% low and 37% (76 cases); Tauc gap 13% low and 23% (31 cases, and 1 with no value). Over amorphous materials of all sorts, they were 1% high and 2% for 50 bond lengths, and 1% high and 13% for 53 coordination numbers. No formation energy or thermal conductivity was compared.", "properties": {"density": {"bar": "met", "least_change_taken_as_resolved": "12%"}, "Young's modulus": {"bar": "missed, with an error in a change of 21% (23% among films), against a bar of 11% and 64% for predicting no change", "least_change_taken_as_resolved": "26%"}, "refractive index": {"bar": "missed, with an error in a change of 4.1% among films, against a bar of 3.5% and 19% for predicting no change", "least_change_taken_as_resolved": "7%"}, "dielectric constant κ": {"bar": "missed, with an error in a change of 37% (45% among films), against a bar of 15% and 90% for predicting no change", "least_change_taken_as_resolved": "57%"}, "Tauc gap": {"bar": "missed, with an error in a change of 23%, against a bar of 9% and 39% for predicting no change", "least_change_taken_as_resolved": "26%"}, "mean bond length": {"bar": "missed, with an error in a change of 2.7% among films, against a bar of 2% and 22% for predicting no change", "least_change_taken_as_resolved": "4%"}, "mean coordination number": {"bar": "missed, with an error in a change of 13% (15% among films), against a bar of 10% and 69% for predicting no change", "least_change_taken_as_resolved": "17%"}}}, "atoms_in_the_cell": {"Hf": 4, "Nb": 8, "O": 73, "Ta": 18}, "density_g_per_cm3": 6.59, "youngs_modulus_gpa": 77.906, "mean_coordination": 5.567, "mean_bond_length_angstrom": 1.967, "formation_energy_ev_per_atom": -3.027, "static_dielectric_constant": 18.528, "refractive_index": 2.092, "tauc_gap_ev": 4.343, "bulk_modulus_gpa": 53.649, "shear_modulus_gpa": 30.965, "electronic_dielectric_constant": 4.186, "hse06_gap_between_levels_at_gamma_ev": 4.034, "failures": [], "structure_from_the_learned_potential": {"cubic_cell_side_angstrom": 11.44, "positions_angstrom": {"Hf": [[3.811, 0.483, 1.69], [7.462, 1.881, 8.955], [11.434, 3.975, 0.14], [3.847, 4.239, 4.889]], "Nb": [[9.649, 0.751, 10.945], [7.392, 2.995, 5.859], [10.195, 1.779, 7.004], [10.198, 2.348, 3.319], [6.206, 7.443, 0.029], [4.993, 3.905, 7.859], [3.974, 7.118, 7.186], [6.927, 0.628, 3.103]], "O": [[6.137, 0.127, 8.915], [9.61, 1.627, 8.836], [3.562, 4.161, 9.438], [4.22, 6.31, 5.469], [4.781, 5.92, 11.05], [8.08, 1.526, 6.969], [0.338, 2.199, 4.481], [3.459, 10.663, 6.193], [0.146, 3.294, 2.198], [2.098, 7.191, 6.686], [4.882, 1.162, 7.095], [7.315, 8.98, 0.454], [8.003, 3.625, 10.005], [1.218, 2.966, 10.28], [7.337, 10.26, 3.451], [8.023, 7.684, 6.26], [5.526, 3.689, 5.897], [8.651, 7.204, 1.876], [9.827, 9.626, 8.08], [5.491, 2.624, 9.369], [10.664, 4.542, 9.79], [3.896, 10.551, 9.009], [1.676, 5.402, 0.213], [3.232, 7.277, 9.078], [7.592, 6.443, 10.754], [2.81, 7.596, 0.053], [10.218, 8.588, 11.054], [3.263, 3.938, 6.931], [7.848, 0.98, 10.685], [10.345, 2.245, 0.264], [0.789, 9.881, 4.808], [5.066, 5.103, 3.488], [5.515, 7.331, 1.783], [3.668, 10.175, 0.588], [2.599, 2.038, 1.827], [2.129, 4.529, 3.821], [3.957, 1.115, 11.196], [5.213, 8.482, 10.307], [10.93, 11.102, 10.073], [8.101, 4.713, 5.637], [2.197, 11.028, 2.9], [6.96, 3.536, 7.704], [6.592, 10.358, 6.169], [4.657, 11.212, 3.588], [10.908, 5.266, 6.714], [3.015, 6.747, 2.718], [0.092, 6.26, 2.237], [6.416, 7.826, 4.255], [9.315, 10.869, 0.816], [6.643, 1.811, 4.525], [8.588, 1.376, 2.736], [9.612, 6.338, 4.336], [9.423, 2.484, 5.24], [1.185, 8.848, 1.9], [9.746, 5.13, 0.56], [11.34, 7.37, 9.079], [3.797, 8.609, 4.152], [2.833, 1.697, 8.581], [8.783, 5.836, 8.19], [11.025, 0.483, 2.775], [10.851, 0.209, 6.525], [0.851, 9.517, 7.726], [1.546, 5.253, 8.645], [5.194, 5.738, 7.969], [4.85, 8.664, 7.186], [9.326, 9.75, 5.224], [0.338, 2.749, 7.444], [1.561, 9.496, 10.217], [3.313, 2.349, 4.413], [5.806, 1.0, 1.702], [10.183, 9.222, 2.643], [10.733, 7.679, 6.4], [9.257, 3.995, 2.997]], "Ta": [[3.121, 5.811, 10.325], [1.699, 7.086, 1.565], [9.114, 8.973, 1.034], [4.886, 6.958, 3.538], [10.854, 9.608, 6.484], [11.256, 9.331, 9.424], [0.286, 10.236, 3.027], [9.176, 6.175, 6.271], [8.912, 5.174, 9.99], [1.785, 2.771, 3.377], [1.777, 3.28, 8.58], [3.256, 10.309, 4.391], [4.369, 1.063, 9.46], [0.569, 6.519, 7.566], [9.72, 5.819, 2.525], [7.546, 9.157, 5.101], [3.395, 9.24, 10.486], [5.101, 10.809, 7.29]]}}, "structure_relaxed_by_dft": {"cubic_cell_side_angstrom": 11.401, "positions_angstrom": {"Hf": [[3.827, 0.492, 1.602], [7.417, 1.858, 8.96], [0.012, 3.944, 0.131], [3.833, 4.211, 4.865]], "Nb": [[9.608, 0.748, 10.956], [7.355, 2.927, 5.84], [10.177, 1.764, 7.017], [10.143, 2.32, 3.297], [6.17, 7.417, 11.363], [4.969, 3.892, 7.847], [4.031, 7.086, 7.124], [6.882, 0.571, 3.046]], "O": [[6.084, 0.096, 8.853], [9.587, 1.61, 8.845], [3.537, 4.175, 9.389], [4.332, 6.287, 5.422], [4.783, 5.941, 10.911], [8.053, 1.479, 6.978], [0.324, 2.178, 4.466], [3.479, 10.641, 6.152], [0.164, 3.313, 2.198], [2.199, 7.089, 6.604], [4.849, 1.181, 7.056], [7.208, 8.979, 0.513], [7.94, 3.603, 10.017], [1.252, 2.997, 10.226], [7.444, 10.156, 3.328], [7.998, 7.646, 6.214], [5.499, 3.652, 5.884], [8.582, 7.172, 1.938], [9.834, 9.684, 8.125], [5.439, 2.585, 9.34], [10.615, 4.438, 9.731], [3.81, 10.54, 8.933], [1.663, 5.414, 0.22], [3.216, 7.359, 9.031], [7.619, 6.492, 10.677], [2.802, 7.582, 0.051], [10.102, 8.597, 11.158], [3.223, 4.028, 6.899], [7.8, 0.916, 10.656], [10.291, 2.255, 0.317], [0.739, 9.858, 4.84], [5.044, 5.026, 3.42], [5.492, 7.25, 1.716], [3.651, 10.135, 0.546], [2.623, 2.042, 1.799], [2.128, 4.501, 3.796], [3.811, 1.116, 11.075], [5.206, 8.508, 10.211], [10.883, 11.018, 10.159], [8.131, 4.606, 5.652], [2.249, 11.006, 2.91], [6.922, 3.501, 7.691], [6.54, 10.323, 6.014], [4.782, 11.173, 3.512], [10.962, 5.404, 6.776], [3.001, 6.718, 2.743], [0.087, 6.267, 2.264], [6.446, 7.759, 4.164], [9.237, 10.874, 0.9], [6.618, 1.742, 4.487], [8.561, 1.333, 2.737], [9.591, 6.242, 4.333], [9.382, 2.353, 5.219], [1.18, 8.835, 1.884], [9.741, 5.132, 0.545], [11.093, 7.241, 9.227], [3.873, 8.589, 4.12], [2.76, 1.809, 8.439], [8.71, 5.75, 8.145], [11.052, 0.489, 2.703], [11.009, 0.216, 6.662], [0.791, 8.961, 7.724], [1.547, 5.399, 8.67], [5.214, 5.723, 7.964], [4.885, 8.658, 7.159], [9.31, 9.761, 5.292], [0.259, 2.859, 7.399], [1.505, 9.424, 10.139], [3.298, 2.311, 4.426], [5.821, 1.005, 1.608], [10.135, 9.206, 2.747], [10.588, 7.689, 6.363], [9.191, 3.942, 2.979]], "Ta": [[3.07, 5.851, 10.247], [1.69, 7.054, 1.569], [8.971, 9.001, 1.177], [4.886, 6.89, 3.472], [10.816, 9.633, 6.467], [11.106, 9.2, 9.528], [0.311, 10.194, 3.026], [9.187, 6.127, 6.273], [8.891, 5.137, 9.959], [1.777, 2.737, 3.354], [1.718, 3.431, 8.509], [3.365, 10.307, 4.341], [4.233, 1.079, 9.332], [0.575, 6.803, 7.584], [9.68, 5.776, 2.51], [7.532, 9.08, 5.025], [3.368, 9.205, 10.385], [5.133, 10.771, 7.251]]}}, "run_times": ["melt and quench on the learned potential PET-MAD-S 1.6, 6 runs (96 to 103 atoms): 4,998 to 7,516 s each on 4 vCPUs (AMD EPYC).", "r²SCAN+rVV10 relaxation in VASP, 6 runs (96 to 103 atoms): 656 to 1,594 s each on 16 vCPUs (AMD EPYC, Intel Xeon).", "r²SCAN response to a field in VASP, 4 runs (96 to 103 atoms): 1,526 to 3,955 s each on 16 vCPUs (AMD EPYC, Intel Xeon).", "r²SCAN+rVV10 force constants in VASP, 4 runs (96 to 103 atoms): 418 to 1,131 s each on 16 vCPUs (AMD EPYC, Intel Xeon).", "r²SCAN+rVV10 elastic constants in VASP, 6 runs (96 to 103 atoms): 838 to 1,405 s each on 16 vCPUs (AMD EPYC, Intel Xeon).", "HSE06 levels in VASP, 4 runs (96 to 103 atoms): 174 to 309 s each on 16 vCPUs (AMD EPYC, Intel Xeon).", "r²SCAN optical spectrum in VASP, 4 runs (96 to 103 atoms): 536 to 1,357 s each on 16 vCPUs (AMD EPYC, Intel Xeon).", "r²SCAN response to a field in VASP (again, by damped steps, as the Born charges had missed their sum rule) (103 atoms): 4,699 s on 16 vCPUs (Intel Xeon)."]}